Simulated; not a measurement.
{"material": "amorphous SiO₂/largely crystalline HfO₂ with an oxide layer of 50% Lu and 50% Pa", "family": "dipole layers between amorphous silica and largely crystalline hafnia", "design": {"dopant": "Lu", "codopant": "Pa", "share": 50}, "added_cations_1e14_per_cm2": {"Lu": 3.63, "Pa": 3.63}, "method": "Learned potentials made this structure. NEP89 quenched the two films, and PET-MAD relaxed them, and then, with every mass set to 25 u, melted the middle of the stack at 5000 K, held it at 3200 K for 4.5 ps, cooled it to 1400 K in 9 ps and then to 100 K, and relaxed it. r²SCAN at 500 eV (PAW, Γ point, dipole correction) then relaxed it for up to 12 steps, towards 0.12 eV/Å. Atoms tagged 0 stayed where the potentials put them, and those tagged 2 moved as one body. The undoped stacks' and crystalline oxides' values were calculated beforehand in the DFT code, with the same PAW files. A threshold shift is the vacuum step of a blank, which is the same stack with a layer of HfO₂, less this stack's.", "check_against_measurements": "This method missed its check: for six elements, differences between mean shifts were 0.32 V off, where 0.25 was allowed and predicting no change gives 0.44. That supports a large change's direction, and not its size. The other quantities are unchecked. No measured shift was compared for Lu. No measured shift was compared for Pa.", "limits": "There is no silicon channel, gate metal or fixed charge, and the layer was put at the interface by hand. The potentials have no explicit long-range electrostatics. PET-MAD's energies favour large dipoles more than r²SCAN's do, so it probably exaggerates differences between layers. The slab's free faces can set its gap. The melt's height is fixed by an assumed volume for each oxide, which the added thickness mostly repeats.", "note": "This is one small glass. Its step scatters from glass to glass by 0.6 to 1.2 V, depending on the layer, so only the mean of many is a prediction. A state's shares are as the DFT code divides it among the atoms, and another division would give other shares.", "zero_of_the_shifts": "The blank only adds HfO₂ to HfO₂, which should shift nothing, yet its vacuum step lies 0.26 ± 0.05 V from that of the stack with no layer, for an unknown cause. So the zero of these shifts is unsure by about that much, and those from the blank were mostly more negative than the measured ones.", "threshold_shift_of_all_cells_V": {"mean": 0.011, "standard_error": 0.061, "cells": 128, "mean_from_the_stack_with_no_layer": 0.276}, "r2SCAN": {"vacuum_step_hafnia_less_silica_eV": -2.455, "slab_gap_eV": 2.546, "highest_filled_state_shares": {"O": 0.91, "Si": 0.02, "Hf": 0.0, "Lu": 0.06, "Pa": 0.0}, "lowest_empty_state_shares": {"O": 0.11, "Si": 0.0, "Hf": 0.01, "Lu": 0.0, "Pa": 0.87}, "threshold_shift_V": 0.867, "largest_force_left_eV_per_angstrom": 0.077, "dopants": {"Lu": {"effective_coordination_number": 4.68, "oxygen_bond_angstrom": 2.191, "share_of_its_oxygens_on_Si": 0.53, "share_of_its_oxygens_on_Hf": 0.12}, "Pa": {"effective_coordination_number": 4.87, "oxygen_bond_angstrom": 2.165, "share_of_its_oxygens_on_Si": 0.05, "share_of_its_oxygens_on_Hf": 0.58}}, "Si_O_Si_bridges": 42, "oxygens_on_one_Si": 12, "O_O_bonds": 0}, "structure_from_the_learned_potentials": {"cell_angstrom": [10.5, 10.5, 29.0], "elements": "O Si O O Si O O O O O O O Si Si O O Si Si O O Si O O O O O O Si Si O Si Si O Si Si Si O Si O O O Si Si O O O O O Si Si O O Si Si O O O O O O Si O O O O Si O O O O Si O O O O Hf O O Hf O O O O O O O Hf O O O O O O Hf O O O O Hf O O O Hf Hf O O Hf Hf O O O O O O O O Hf O Hf O Hf Hf O Hf O Hf O Hf O Hf Hf O Hf O O Hf O Hf Hf O O Hf O Hf O O Lu Pa Lu O O Pa O O Lu O Pa Pa O O O O O Lu O O O O", "tags": "111010100010011100000100100111111011000101011111000100100001010010110010122222112211112221212122112212111122211111121222122221212111212122211211111111111111111111111111", "positions_angstrom": [[2.493, 5.346, 9.944], [2.871, 6.535, 10.957], [10.343, 1.729, 10.684], [10.174, 3.996, 5.119], [4.602, 2.021, 11.129], [6.128, 1.006, 5.597], [5.479, 2.186, 12.515], [4.032, 7.667, 8.22], [0.287, 7.834, 7.435], [8.171, 8.088, 7.784], [9.49, 2.576, 18.502], [9.475, 1.37, 5.51], [5.433, 10.312, 6.491], [3.082, 3.966, 9.368], [9.826, 8.494, 9.769], [8.78, 10.219, 11.381], [9.619, 8.668, 8.185], [2.504, 10.096, 6.753], [2.319, 4.42, 5.497], [2.261, 8.677, 5.951], [0.765, 8.012, 5.89], [6.746, 7.151, 9.794], [1.303, 0.606, 6.38], [10.314, 9.224, 5.28], [9.45, 7.934, 12.471], [5.412, 8.695, 6.174], [7.575, 3.194, 5.421], [1.268, 4.872, 12.948], [7.157, 7.326, 15.935], [4.23, 3.438, 10.377], [5.601, 7.815, 10.794], [8.803, 1.21, 10.817], [10.134, 4.184, 9.745], [4.936, 7.294, 6.916], [6.978, 1.893, 13.075], [0.626, 3.113, 10.437], [6.409, 2.52, 7.723], [6.594, 1.3, 8.784], [6.242, 6.45, 7.363], [1.864, 2.882, 9.419], [8.523, 5.543, 8.343], [9.878, 8.993, 11.342], [10.264, 0.127, 6.164], [8.096, 1.278, 9.355], [1.179, 3.637, 11.876], [6.574, 6.706, 17.404], [3.23, 9.41, 13.823], [6.164, 8.382, 12.157], [9.132, 2.937, 5.827], [0.816, 5.0, 5.751], [6.099, 10.469, 7.974], [2.362, 7.906, 10.242], [6.217, 2.586, 6.098], [9.75, 4.507, 8.217], [2.08, 6.168, 12.348], [9.269, 3.171, 7.432], [0.504, 5.069, 7.349], [4.152, 6.164, 6.04], [0.719, 6.55, 5.187], [4.69, 9.063, 10.137], [3.755, 4.588, 6.27], [7.322, 2.99, 14.227], [2.544, 9.824, 8.345], [3.454, 4.271, 7.834], [0.801, 9.608, 11.705], [7.463, 6.754, 8.356], [7.128, 0.415, 13.751], [8.008, 2.154, 11.853], [3.888, 0.28, 6.35], [4.923, 3.544, 5.772], [3.363, 8.72, 9.251], [9.679, 10.195, 7.627], [9.057, 0.758, 20.228], [2.713, 2.571, 21.861], [10.487, 2.563, 22.056], [4.117, 7.812, 22.351], [2.745, 0.814, 23.812], [7.996, 0.814, 23.812], [7.634, 4.085, 15.749], [7.723, 5.981, 15.148], [10.481, 6.059, 22.06], [7.991, 4.313, 23.827], [8.501, 8.283, 15.735], [9.149, 4.423, 20.2], [1.418, 4.166, 19.655], [3.839, 9.73, 18.148], [9.364, 4.31, 22.351], [2.741, 4.311, 23.822], [0.306, 0.808, 23.871], [4.084, 2.531, 18.218], [2.704, 6.057, 21.864], [9.112, 9.436, 18.349], [7.954, 6.057, 21.866], [4.96, 7.934, 18.252], [7.963, 2.573, 21.866], [10.487, 9.557, 22.052], [3.96, 6.003, 18.358], [1.329, 7.81, 20.061], [1.454, 2.562, 23.444], [7.993, 7.81, 23.817], [9.094, 7.788, 20.228], [5.552, 7.817, 23.881], [7.939, 2.651, 19.775], [10.445, 7.803, 18.641], [0.543, 9.306, 14.934], [2.202, 1.169, 14.974], [4.117, 4.314, 22.351], [6.705, 2.565, 23.448], [5.233, 9.562, 22.059], [6.647, 4.394, 19.595], [4.471, 4.658, 16.269], [1.485, 3.748, 16.938], [7.572, 0.781, 16.48], [9.198, 6.115, 18.229], [6.712, 1.063, 19.365], [0.302, 7.811, 23.876], [5.066, 4.254, 18.25], [5.557, 0.814, 23.874], [9.369, 7.808, 22.348], [5.55, 4.313, 23.88], [2.574, 9.644, 19.7], [4.122, 0.815, 22.347], [2.741, 7.81, 23.818], [6.701, 6.062, 23.451], [5.238, 2.566, 22.058], [10.245, 0.631, 18.432], [5.23, 6.065, 22.065], [7.617, 9.544, 19.703], [2.711, 9.561, 21.863], [10.425, 4.428, 18.252], [7.769, 6.125, 19.722], [1.154, 9.419, 18.035], [1.453, 9.558, 23.443], [1.403, 1.02, 19.477], [7.963, 9.561, 21.864], [2.777, 2.52, 19.782], [0.299, 4.309, 23.877], [9.374, 0.81, 22.346], [6.703, 9.562, 23.445], [3.782, 0.786, 20.31], [6.619, 3.28, 17.282], [1.449, 6.057, 23.448], [3.839, 7.894, 20.071], [2.499, 6.029, 19.77], [3.312, 1.183, 11.548], [2.129, 4.282, 14.242], [5.468, 9.438, 13.776], [0.662, 2.66, 15.236], [1.879, 0.376, 12.789], [1.23, 6.755, 15.416], [10.368, 1.006, 16.499], [2.44, 9.59, 15.763], [10.271, 1.466, 13.877], [9.506, 3.95, 16.287], [8.984, 10.415, 15.072], [3.547, 7.759, 16.528], [5.736, 0.835, 17.301], [2.758, 5.706, 16.037], [4.474, 6.645, 11.142], [3.918, 4.293, 20.202], [4.682, 0.147, 15.714], [10.326, 5.161, 13.566], [6.526, 7.723, 19.872], [9.82, 7.118, 14.287], [6.404, 9.363, 18.04], [5.929, 8.066, 15.243], [5.612, 1.354, 10.052], [1.24, 6.198, 18.086]]}, "structure_after_r2SCAN": {"cell_angstrom": [10.5, 10.5, 29.0], "elements": "O Si O O Si O O O O O O O Si Si O O Si Si O O Si O O O O O O Si Si O Si Si O Si Si Si O Si O O O Si Si O O O O O Si Si O O Si Si O O O O O O Si O O O O Si O O O O Si O O O O Hf O O Hf O O O O O O O Hf O O O O O O Hf O O O O Hf O O O Hf Hf O O Hf Hf O O O O O O O O Hf O Hf O Hf Hf O Hf O Hf O Hf O Hf Hf O Hf O O Hf O Hf Hf O O Hf O Hf O O Lu Pa Lu O O Pa O O Lu O Pa Pa O O O O O Lu O O O O", "tags": "111010100010011100000100100111111011000101011111000100100001010010110010122222112211112221212122112212111122211111121222122221212111212122211211111111111111111111111111", "positions_angstrom": [[2.523, 5.381, 9.93], [2.896, 6.61, 10.886], [10.405, 1.758, 10.685], [10.174, 3.996, 5.119], [4.629, 2.095, 11.105], [6.128, 1.006, 5.597], [5.517, 2.282, 12.486], [4.032, 7.667, 8.22], [0.287, 7.834, 7.435], [8.171, 8.088, 7.784], [9.621, 2.929, 18.303], [9.475, 1.37, 5.51], [5.433, 10.312, 6.491], [3.113, 4.001, 9.36], [9.806, 8.504, 9.771], [8.833, 10.3, 11.399], [9.619, 8.668, 8.185], [2.504, 10.096, 6.753], [2.319, 4.42, 5.497], [2.261, 8.677, 5.951], [0.765, 8.012, 5.89], [6.752, 7.162, 9.798], [1.303, 0.606, 6.38], [10.314, 9.224, 5.28], [9.487, 7.991, 12.439], [5.412, 8.695, 6.174], [7.575, 3.194, 5.421], [1.402, 4.979, 12.865], [7.38, 7.593, 15.834], [4.287, 3.512, 10.359], [5.623, 7.862, 10.778], [8.844, 1.272, 10.774], [10.152, 4.2, 9.748], [4.936, 7.294, 6.916], [7.05, 2.094, 12.978], [0.669, 3.152, 10.422], [6.409, 2.52, 7.723], [6.594, 1.3, 8.784], [6.242, 6.45, 7.363], [1.909, 2.906, 9.427], [8.523, 5.543, 8.343], [9.905, 9.05, 11.303], [10.264, 0.127, 6.164], [8.111, 1.272, 9.332], [1.238, 3.7, 11.861], [6.755, 6.985, 17.295], [3.287, 9.634, 13.713], [6.192, 8.47, 12.129], [9.132, 2.937, 5.827], [0.816, 5.0, 5.751], [6.099, 10.469, 7.974], [2.37, 7.96, 10.191], [6.217, 2.586, 6.098], [9.75, 4.507, 8.217], [2.037, 6.327, 12.25], [9.269, 3.171, 7.432], [0.504, 5.069, 7.349], [4.152, 6.164, 6.04], [0.719, 6.55, 5.187], [4.714, 9.101, 10.111], [3.755, 4.588, 6.27], [7.347, 3.229, 14.115], [2.544, 9.824, 8.345], [3.454, 4.271, 7.834], [0.85, 9.639, 11.615], [7.463, 6.754, 8.356], [7.253, 0.619, 13.636], [8.063, 2.312, 11.742], [3.888, 0.28, 6.35], [4.923, 3.544, 5.772], [3.393, 8.753, 9.223], [9.679, 10.195, 7.627], [9.13, 1.123, 19.958], [2.78, 2.944, 21.572], [10.555, 2.935, 21.767], [4.184, 8.185, 22.062], [2.813, 1.187, 23.523], [8.064, 1.187, 23.524], [7.618, 4.36, 15.622], [7.837, 6.243, 14.996], [10.548, 6.432, 21.771], [8.058, 4.686, 23.538], [8.797, 8.441, 15.725], [9.223, 4.798, 19.899], [1.514, 4.524, 19.375], [3.899, 10.043, 17.845], [9.431, 4.682, 22.063], [2.808, 4.684, 23.533], [0.374, 1.18, 23.582], [4.187, 2.902, 17.959], [2.772, 6.43, 21.575], [9.187, 9.807, 18.099], [8.022, 6.43, 21.577], [5.05, 8.26, 17.983], [8.031, 2.946, 21.577], [10.555, 9.93, 21.763], [4.038, 6.308, 18.093], [1.397, 8.184, 19.773], [1.522, 2.935, 23.155], [8.061, 8.183, 23.528], [9.179, 8.142, 19.942], [5.62, 8.19, 23.592], [7.978, 3.038, 19.44], [10.504, 8.162, 18.342], [0.639, 9.585, 14.738], [2.204, 1.417, 14.878], [4.184, 4.686, 22.062], [6.773, 2.938, 23.159], [5.301, 9.935, 21.77], [6.704, 4.805, 19.476], [4.848, 4.993, 16.063], [1.554, 4.112, 16.656], [7.609, 1.082, 16.277], [9.299, 6.473, 17.946], [6.778, 1.372, 19.158], [0.37, 8.183, 23.587], [5.198, 4.603, 18.102], [5.624, 1.186, 23.585], [9.436, 8.181, 22.059], [5.617, 4.686, 23.591], [2.65, 9.997, 19.413], [4.19, 1.188, 22.058], [2.809, 8.183, 23.53], [6.768, 6.435, 23.162], [5.306, 2.939, 21.77], [10.31, 0.993, 18.201], [5.298, 6.438, 21.776], [7.685, 9.916, 19.454], [2.779, 9.934, 21.574], [10.498, 4.787, 17.983], [7.843, 6.518, 19.433], [1.239, 9.768, 17.74], [1.521, 9.93, 23.155], [1.507, 1.368, 19.181], [8.031, 9.933, 21.575], [2.853, 2.874, 19.5], [0.367, 4.682, 23.589], [9.441, 1.182, 22.057], [6.771, 9.935, 23.157], [3.866, 1.136, 20.016], [6.862, 3.528, 17.335], [1.517, 6.43, 23.159], [3.913, 8.242, 19.773], [2.552, 6.395, 19.488], [3.328, 1.29, 11.531], [2.39, 4.47, 14.093], [5.554, 9.705, 13.646], [0.699, 2.956, 15.005], [1.78, 0.537, 12.683], [1.526, 7.04, 15.133], [10.347, 1.371, 16.279], [2.533, 9.831, 15.602], [10.323, 1.67, 13.699], [9.5, 4.229, 16.101], [9.09, 10.639, 14.922], [3.765, 7.996, 16.248], [5.79, 1.158, 17.094], [2.986, 5.938, 15.823], [4.486, 6.705, 11.153], [3.998, 4.643, 19.936], [4.76, 0.44, 15.514], [10.496, 5.167, 13.628], [6.598, 8.1, 19.655], [10.002, 7.229, 14.225], [6.456, 9.712, 17.816], [6.229, 8.46, 15.176], [5.629, 1.37, 10.064], [1.334, 6.559, 17.808]]}, "run_times": ["melt and quench of 2 cells with the learned potential PET-MAD, 64 runs (168 atoms): 2,762 to 5,632 s each on 4 vCPUs (AMD EPYC, Intel Xeon).", "r²SCAN relaxation, 128 runs (168 atoms): 359 to 2,607 s each on 16 vCPUs (AMD EPYC, Intel Xeon).", "HSE06 single point, 4 runs (168 atoms): 468 to 1,078 s each on 16 vCPUs (AMD EPYC, Intel Xeon)."]}